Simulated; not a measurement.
{"formula": "Tl2TeOF4", "space_group": "Cmcm", "property": "band gap", "method": {"name": "HSE06, without phonons or spin–orbit coupling, but for the values that name the coupling", "program": "dft", "known_error": "In our tests on ten halides of Tl or Pb, HSE06 without spin–orbit coupling missed the measured gap by 0.3 eV on average, either way."}, "notes": ["The change that spin–orbit coupling makes to the gap is from HSE06 made self-consistent with it.", "In our tests on five halides of Tl or Pb, HSE06's gap with the coupling was 0.4 to 1.0 eV narrower than the measured one.", "Coordinates of k are in the reciprocal axes of the conventional cell."], "values": {"band_gap_eV": 4.51, "gap_type": "indirect", "valence_top_at": "Γ", "conduction_bottom_at": "zone-boundary point k = (0, 1, 0)", "least_direct_gap_eV": 4.59, "least_direct_gap_at": "zone-boundary point k = (0, 1, 0)", "band_gap_with_spin_orbit_eV": 4.29, "least_direct_gap_with_spin_orbit_eV": 4.38}, "structure": {"cell": {"a": 6.732, "b": 13.247, "c": 6.534}, "sites": [["Tl", "4c", 0, 0.0685, 0.25], ["Tl", "4c", 0, 0.7513, 0.25], ["Te", "4c", 0, 0.3934, 0.25], ["O", "4c", 0, 0.2567, 0.25], ["F", "16h", 0.2158, 0.3858, 0.025]], "relaxed_in": "r²SCAN+rVV10", "starting_structure": "a calculated one, made by putting other elements into a structure from the Materials Project or the Crystallography Open Database and relaxing it with the learned potential PET-OMat"}, "ground_state": {"method": "r²SCAN+rVV10", "program": "dft", "energy_above_hull_meV_per_atom": 12, "band_gap_eV": 3.95, "band_gap_with_spin_orbit_eV": 3.72, "magnetic_order": "none"}, "run_times": {"this_property": ["HSE06 single point with band energies, 2 runs (16 atoms, 3×3×3 k-mesh): 12 s (bands at 2 k-points) and 31 s (bands at 7 k-points) on 16 vCPUs.", "HSE06+SOC single point with band energies (16 atoms, 3×3×3 k-mesh, bands at 2 k-points): 1.7 min on 32 vCPUs (Intel Xeon).", "Together these used 65 vCPU-minutes."]}}